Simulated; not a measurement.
{"formula": "Ra4CeMn3O12", "space_group": "R-3m", "property": "electric field gradients and quadrupole couplings", "method": {"name": "r²SCAN+U (U = 1 eV on Ce and 1.7 eV on Mn)", "program": "dft", "known_error": "In our tests on 74 crystals, none a known magnet or with a U, 83 quadrupole couplings lay typically 10% from the measured ones, but small ones can be far off, and in four salts with nearly degenerate d orbitals Fe's Mössbauer splittings were mostly 1.6 to 3 times too large."}, "notes": ["The gradients are for atoms at rest. Vzz is the tensor's principal value of largest size. A coupling is the size of eQVzz/h, for the isotope's tabulated quadrupole moment Q (Stone, IAEA, INDC(NDS)-0833, 2021). A site's number counts its element's sites in the structure's order.", "Spin–orbit coupling is left out, which can move the gradients at and beside Ce. In our tests it moved some heavy elements' by next to nothing, and Bi's in Bi₂Se₃ by over half.", "We haven't compared a gradient at Ra1 and Ra2 with measurement, so the known error doesn't cover it.", "The gradients are those of the magnetic state, whose order, uneven filling of the orbitals or slight distortion can give a site a gradient or an asymmetry that the structure's symmetry forbids. Where it makes a site's atoms differ, the largest is given. An NQR line leaves out the hyperfine field of that order, which would split it.", "The remaining notes are on the crystal's structure and ground state.", "Nearly all the compounds of Ra from which the hull is built are copies of like elements' compounds, so a missing competing phase is likelier than usual.", "In our tests on oxides, the gap in r²SCAN with a U missed measured ones by 0.5 eV on average, and was about as often too wide as too narrow.", "r²SCAN+U can choose the wrong magnetic order, or give one to a crystal that really has none."], "structure": {"cell": {"a": 5.926, "c": 28.844}, "sites": [["Ra", "6c", 0, 0, 0.131], ["Ra", "6c", 0, 0, 0.2837], ["Ce", "3a", 0, 0, 0], ["Mn", "3b", 0, 0, 0.5], ["Mn", "6c", 0, 0, 0.4128], ["O", "18h", 0.1427, 0.8573, 0.4577], ["O", "18h", 0.1552, 0.8448, 0.6225]], "relaxed_in": "r²SCAN+U (U = 1 eV on Ce and 1.7 eV on Mn)", "starting_structure": "a guess, made by putting other elements into another crystal's structure, with its cell estimated from like compounds, by learned potentials and a fit to DFT's volumes"}, "values": {"sites": {"Ra1": {"Vzz_1e21_V_per_m2": 14.9, "asymmetry": 0.0}, "Ra2": {"Vzz_1e21_V_per_m2": 9.64, "asymmetry": 0.0}, "Ce": {"Vzz_1e21_V_per_m2": null}, "Mn1": {"Vzz_1e21_V_per_m2": -1.77, "asymmetry": 0.0, "Vzz_axis": "along c", "isotope": "55Mn", "quadrupole_coupling_size_MHz": 14.1, "highest_NQR_line_MHz": 4.23}, "Mn2": {"Vzz_1e21_V_per_m2": -0.52, "asymmetry": 0.0, "Vzz_axis": "along c", "isotope": "55Mn", "quadrupole_coupling_size_MHz": 4.15, "highest_NQR_line_MHz": 1.24}, "O1": {"Vzz_1e21_V_per_m2": -7.43, "asymmetry": 0.09, "isotope": "17O", "quadrupole_coupling_size_MHz": 4.6, "highest_NQR_line_MHz": 1.38}, "O2": {"Vzz_1e21_V_per_m2": 5.72, "asymmetry": 0.04, "isotope": "17O", "quadrupole_coupling_size_MHz": 3.54, "highest_NQR_line_MHz": 1.06}}}, "ground_state": {"method": "r²SCAN+U", "program": "dft", "energy_above_hull_meV_per_atom": 0, "magnetic_order": "antiferromagnetic"}, "notes_on_the_results": {"notes": ["In 10²¹ V/m², Vzz comes out as +2.72 (asymmetry 0.00) at Ce. That isn't given as a value, since the f shell may be partly filled, and this calculation can't be relied on for which of its orbitals are filled.", "By Löwdin's projections, Mn1's d orbitals hold 5.04 electrons, and dxy + dx²−y² − (dxz + dyz)/2 − dz² is +0.01, with z along the axis of Vzz; Mn2's d orbitals hold 5.00 electrons, and dxy + dx²−y² − (dxz + dyz)/2 − dz² is −0.01, with z along the axis of Vzz. These counts move charge from anions to cations, so they compare only between sites with like neighbours, and to about 0.03 electron. A positive imbalance makes Vzz more positive, but uneven p orbitals, which aren't counted, often outweigh it."]}, "run_times": {"this_property": ["r²SCAN+U single point with electric field gradients (40 atoms, 100 k-points, spin-polarised): 58 s on 16 vCPUs (Intel Xeon).", "r²SCAN+U single point (40 atoms, 100 k-points, spin-polarised): 93 s on 16 vCPUs (Intel Xeon).", "Together these used 40 vCPU-minutes."]}}